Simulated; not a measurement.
{"formula": "Mg3(BO3)F3", "space_group": "P6_3/m", "property": "spin–orbit splittings at the band edges", "method": {"name": "r²SCAN with spin–orbit coupling", "program": "dft", "known_error": "In our tests on 11 semiconductors with no atom heavier than tellurium, r²SCAN's split-off energies were typically 5% under the measured ones (in Carrier and Wei, arXiv:cond-mat/0403409), while its gaps are usually too narrow, and its spin splittings have had only one test against measurement (Sakano et al., arXiv:1205.3005)."}, "notes": ["The bands, and so the gap, were made self-consistent with spin–orbit coupling, with no atom moved.", "The crystal has an inversion, which with time reversal keeps every level twofold, so no band's spins are split.", "Coordinates of k are in the reciprocal axes of the conventional cell.", "The remaining notes are on the crystal's structure and ground state.", "The gap in r²SCAN is typically 20 to 30% too narrow, by our tests."], "structure": {"cell": {"a": 8.806, "c": 3.088}, "sites": [["Mg", "6h", 0.367, 0.0299, 0.25], ["B", "2c", "1/3", "2/3", 0.25], ["O", "6h", 0.1545, 0.6042, 0.25], ["F", "6h", 0.3, 0.2101, 0.25]], "relaxed_in": "r²SCAN", "starting_structure": "a calculated one from the Materials Project"}, "values": {"r²SCAN_gap_without_the_coupling_eV": 6.42, "r²SCAN_gap_with_the_coupling_eV": 6.42, "valence_top_at": "near k = (0, 0, 0.28)", "conduction_bottom_at": "Γ", "valence_spin_splitting_meV": 0, "valence_spin_splitting_coefficient_α_eV_Å": 0, "conduction_spin_splitting_meV": 0, "conduction_spin_splitting_coefficient_α_eV_Å": 0}, "ground_state": {"method": "r²SCAN", "program": "dft", "energy_above_hull_meV_per_atom": 0, "magnetic_order": "none"}, "notes_on_the_results": {"notes": ["Without the coupling, neither edge is a threefold level that lies clear of the other bands, so no split-off energy is given."]}, "run_times": {"this_property": ["r²SCAN+SOC single point with band energies (20 atoms, 72 k-points, with a search for the band edges over many further k-points): 12 s on 16 vCPUs (AMD EPYC)."]}}